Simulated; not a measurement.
{"formula": "CoO", "space_group": "Fm-3m", "property": "relaxed structure and ground state", "method": {"name": "RPBE", "program": "dft", "in_general": "The crystal is relaxed with density functional theory in a plane-wave PAW code, using RPBE, a GGA functional, with spin. DFT starts from a learned potential's guess (PET-MAD or PET-OMat) where that lies near the starting structure, and from the starting structure too where the guess goes far. A few collinear magnetic orders are tried wherever a moment survives, and the relaxation keeps the starting symmetry unless such an order lowers it. All this is at 0 K, for perfectly ordered crystals, without zero-point energy, spin–orbit coupling, a Hubbard U or long-range dispersion forces.", "caveats": ["The ground state's runs didn't search the filling of the open d or f shell, so a state of lower energy, perhaps with a gap, may have been missed."]}, "structure": {"cell": {"a": 4.294}, "sites": [["Co", "4a", 0, 0, 0], ["O", "4b", 0.5, 0.5, 0.5]], "relaxed_in": "RPBE", "starting_structure": "a measured one from the Crystallography Open Database", "before_relaxation": {"space_group": "Fm-3m", "cell": {"a": 4.263}, "sites": [["Co", "4a", 0, 0, 0], ["O", "4b", 0.5, 0.5, 0.5]]}}, "values": {"volume_Å3_per_atom": 9.9, "density_g_per_cm3": 6.29, "formation_energy_eV_per_atom": -0.476, "band_gap_eV": 0.0, "magnetic_order": "antiferromagnetic", "net_spin_moment_μB_per_formula_unit": 0.0, "largest_atomic_spin_moment_μB": 2.4}, "measured": ["Measured at an unlisted temperature: a = 4.263 Å (Sasaki et al., Proceedings of the Japan Academy Series B, 1979; COD 1533087). The relaxed volume is 2.2% larger."], "notes_on_the_results": {"notes": ["Relaxed CoO: space group Fm-3m, 2 atoms in the primitive cell, 9.90 Å³ per atom, 6.29 g/cm³", "Neighbours: Co has 6 O at 2.15 Å [CoO₆ octahedron]. O has 6 Co at 2.15 Å. The shortest Co–Co distance is 3.04 Å.", "Formation energy: −0.476 eV per atom, from ferromagnetic hcp Co (space group P6_3/mmc) and O₂ molecules.", "Magnetism: antiferromagnetic, with no net moment. Spins are opposed in half of the Co–Co pairs at 3.04 Å and in all at 4.29 Å. The spins form alternating (111) layers, 2.5 Å apart. The pairs that O bridges at over 140° are Co–O–Co at 4.29 Å (180°), all opposed. The moments within atomic spheres, whose radii are about 0.4 of each atom's shortest bond and so grow with it, are Co ±2.40 μB.", "This is the lowest state found from 15 collinear starts. On the structure to which parallel spins first relaxed, rougher runs with fewer k-points give the states these energies in meV per Co, by the share of Co–Co pairs that are opposed: this order (half at 3.04 Å and all at 4.30 Å), −157; 1/3 at 3.04 Å and 1/3 at 4.30 Å, −8.0; parallel, 0; 2/3 at 3.04 Å and 1/3 at 4.30 Å, +9.5. With each relaxed and with the full k-points, this state lies 139 meV per Co below parallel spins. The list leaves out further states, from +63 up.", "Parallel spins gain 19.2 meV per Co on leaving the crystal's symmetry, under which the electrons share a degenerate level's orbitals equally. That comes from filling some of those orbitals rather than others, together with the distortion, and mostly from the filling if the atoms hardly move. The comparison of the orders allows for it.", "This order strains the crystal by up to 1.3%, which is averaged out in the structure above.", "Band gap (RPBE): none, so it is a metal. The density of states at the Fermi level, averaged over about 0.1 eV, is 0.56 per eV per atom."]}, "run_times": {"this_calculation": ["RPBE single point, 20 runs: from 1 s (2 atoms, 432 k-points, spin-polarised) to 56 s (4 atoms, 512 k-points, spin-polarised, light settings) on 4 vCPUs (Intel Xeon), summing to 2.6 min.", "RPBE relaxation, 5 runs (spin-polarised): from 12 s (2 atoms, 17×17×17 k-mesh, 5 steps) to 2.4 min (4 atoms, 864 k-points, 6 steps) on 4 vCPUs (Intel Xeon), summing to 4.5 min.", "RPBE relaxation, 5 runs (spin-polarised): from 36 s (2 atoms, 22×22×22 k-mesh, 5 steps) to 4.7 min (4 atoms, 5,324 k-points, 6 steps) on 16 vCPUs (Intel Xeon), summing to 10 min.", "RPBE single point with band energies (4 atoms, 5,324 k-points, bands at 522 k-points, spin-polarised): 78 s on 4 vCPUs (Intel Xeon).", "Together these used 3.3 vCPU-hours."]}}